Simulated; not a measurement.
{"material": "amorphous SiO₂/largely crystalline HfO₂ with an oxide layer of 75% Y and 25% Mg", "family": "dipole layers between amorphous silica and largely crystalline hafnia", "design": {"dopant": "Mg", "codopant": "Y", "share": 75}, "added_cations_1e14_per_cm2": {"Mg": 1.81, "Y": 5.44}, "method": "Learned potentials made this structure. NEP89 quenched the two films, and PET-MAD relaxed them, and then, with every mass set to 25 u, melted the middle of the stack at 5000 K, held it at 3200 K for 4.5 ps, cooled it to 1400 K in 9 ps and then to 100 K, and relaxed it. r²SCAN at 500 eV (PAW, Γ point, dipole correction) then relaxed it for up to 12 steps, towards 0.12 eV/Å. Atoms tagged 0 stayed where the potentials put them, and those tagged 2 moved as one body. The undoped stacks' and crystalline oxides' values were calculated beforehand in the DFT code, with the same PAW files. A threshold shift is the vacuum step of a blank, which is the same stack with a layer of HfO₂, less this stack's.", "check_against_measurements": "This method missed its check: for six elements, differences between mean shifts were 0.32 V off, where 0.25 was allowed and predicting no change gives 0.44. That supports a large change's direction, and not its size. The other quantities are unchecked. Measured with Y alone, in other stacks: −0.14 V for 0.1 nm of its oxide, and −0.22 V for 0.7 nm (Zheng et al., IEEE Transactions on Electron Devices, 2022).", "limits": "There is no silicon channel, gate metal or fixed charge, and the layer was put at the interface by hand. The potentials have no explicit long-range electrostatics. PET-MAD's energies favour large dipoles more than r²SCAN's do, so it probably exaggerates differences between layers. The slab's free faces can set its gap. The melt's height is fixed by an assumed volume for each oxide, which the added thickness mostly repeats.", "note": "This is one small glass. Its step scatters from glass to glass by 0.6 to 1.2 V, depending on the layer, so only the mean of many is a prediction. A state's shares are as the DFT code divides it among the atoms, and another division would give other shares.", "zero_of_the_shifts": "The blank only adds HfO₂ to HfO₂, which should shift nothing, yet its vacuum step lies 0.26 ± 0.05 V from that of the stack with no layer, for an unknown cause. So the zero of these shifts is unsure by about that much, and those from the blank were mostly more negative than the measured ones.", "threshold_shift_of_all_cells_V": {"mean": -0.417, "standard_error": 0.074, "cells": 127, "mean_from_the_stack_with_no_layer": -0.151}, "r2SCAN": {"vacuum_step_hafnia_less_silica_eV": -0.782, "slab_gap_eV": 3.98, "highest_filled_state_shares": {"O": 0.94, "Si": 0.01, "Hf": 0.02, "Y": 0.03, "Mg": 0.01}, "lowest_empty_state_shares": {"O": 0.39, "Si": 0.0, "Hf": 0.6, "Y": 0.0, "Mg": 0.0}, "threshold_shift_V": 0.235, "largest_force_left_eV_per_angstrom": 0.11, "dopants": {"Mg": {"effective_coordination_number": 4.61, "oxygen_bond_angstrom": 2.044, "share_of_its_oxygens_on_Si": 0.3, "share_of_its_oxygens_on_Hf": 0.8}, "Y": {"effective_coordination_number": 5.07, "oxygen_bond_angstrom": 2.276, "share_of_its_oxygens_on_Si": 0.54, "share_of_its_oxygens_on_Hf": 0.46}}, "Si_O_Si_bridges": 41, "oxygens_on_one_Si": 14, "O_O_bonds": 0}, "structure_from_the_learned_potentials": {"cell_angstrom": [10.5, 10.5, 29.0], "elements": "O O Si Si O O O O O Si O O O Si Si Si O O Si O Si O O Si O Si O Si O O O O O O O Si Si O Si O Si Si Si O O O Si Si O Si O O O O Si O O Si O O O O O O Si O O O O O Si O Hf O O O O Hf Hf Hf O O O O O Hf O Hf O Hf O O O O Hf Hf O O Hf O O O Hf Hf Hf O O O O Hf O O Hf O O Hf Hf O O O O O O O O Hf O Hf O O O O Hf O O O Hf Hf O Hf O O Hf O O Y O O O Mg O Y O Y Y O Mg O O Y O O Y", "tags": "0101110001010011111010110011101101100000001000010100000110111011010100112212122211112121211122221212111212221122211211221221111211121221222112121111111111111111111", "positions_angstrom": [[4.548, 9.423, 6.375], [9.865, 3.475, 9.437], [1.286, 8.733, 8.984], [0.378, 2.28, 9.907], [7.95, 0.18, 11.638], [3.814, 0.132, 10.303], [8.358, 1.677, 8.545], [8.595, 7.397, 7.839], [8.01, 4.345, 7.65], [4.131, 6.444, 10.362], [7.079, 8.586, 5.886], [0.452, 2.84, 14.322], [4.397, 6.359, 8.762], [4.321, 5.8, 7.266], [6.403, 8.5, 16.69], [3.014, 9.425, 11.066], [9.228, 9.013, 10.076], [4.98, 7.026, 13.79], [8.655, 5.724, 11.816], [0.946, 1.65, 8.527], [9.355, 7.53, 9.326], [2.76, 8.645, 8.297], [5.999, 1.396, 9.812], [6.926, 9.918, 12.741], [8.089, 6.135, 5.659], [7.242, 4.876, 6.306], [9.519, 8.162, 16.14], [4.364, 1.545, 9.796], [10.065, 6.0, 12.601], [6.336, 0.711, 5.403], [3.512, 7.883, 10.788], [3.102, 5.209, 10.719], [6.229, 2.314, 7.443], [8.057, 4.248, 11.795], [10.186, 1.109, 10.768], [0.662, 1.818, 6.917], [0.393, 9.435, 6.31], [3.767, 2.085, 8.377], [6.037, 2.273, 5.845], [2.039, 2.406, 6.341], [8.977, 3.139, 8.114], [6.831, 1.205, 8.443], [3.671, 2.991, 14.242], [0.237, 0.528, 6.011], [6.647, 10.227, 7.822], [4.456, 2.57, 5.704], [3.451, 2.866, 6.96], [9.473, 10.194, 11.216], [1.895, 8.942, 5.868], [2.936, 3.696, 11.259], [9.952, 2.892, 6.832], [6.951, 3.549, 5.334], [3.434, 4.455, 7.242], [9.718, 8.455, 5.716], [8.378, 7.651, 6.251], [4.206, 2.75, 10.885], [1.579, 2.982, 10.745], [3.227, 8.516, 6.723], [10.294, 9.666, 12.5], [3.189, 1.487, 14.45], [2.878, 9.627, 12.633], [3.613, 6.975, 6.395], [7.815, 9.283, 13.898], [5.466, 6.264, 11.262], [6.135, 9.835, 6.325], [8.728, 6.421, 10.313], [0.512, 7.299, 9.161], [2.449, 6.556, 14.749], [0.296, 9.447, 7.923], [5.799, 5.492, 6.7], [6.014, 7.165, 12.544], [1.534, 9.504, 10.359], [1.37, 0.254, 22.137], [5.205, 9.008, 21.657], [1.178, 7.105, 20.046], [0.002, 0.257, 23.61], [2.634, 6.334, 17.293], [9.207, 2.003, 23.237], [1.369, 7.254, 22.136], [9.207, 9.002, 23.24], [5.743, 4.894, 17.491], [8.033, 1.354, 16.79], [1.226, 0.341, 20.068], [0.034, 6.043, 17.903], [5.25, 7.257, 23.616], [1.135, 7.422, 16.253], [8.062, 0.253, 23.665], [2.289, 5.576, 19.095], [2.482, 2.004, 21.853], [9.662, 5.857, 19.67], [0.988, 3.949, 19.811], [10.015, 0.353, 15.224], [0.002, 7.256, 23.61], [8.062, 3.754, 23.664], [3.954, 9.002, 23.241], [6.618, 7.254, 22.142], [6.386, 7.44, 20.031], [10.455, 5.509, 21.652], [9.455, 2.348, 15.529], [7.73, 2.004, 21.853], [5.177, 8.033, 17.692], [5.758, 2.077, 17.741], [5.446, 5.473, 19.38], [1.37, 3.754, 22.136], [5.144, 1.532, 19.519], [8.061, 7.253, 23.666], [5.25, 0.256, 23.614], [7.731, 5.505, 21.852], [3.777, 4.339, 19.338], [7.367, 3.402, 17.988], [7.732, 9.003, 21.854], [5.25, 3.756, 23.616], [3.954, 5.503, 23.242], [2.897, 3.727, 12.873], [8.84, 2.99, 19.253], [3.955, 2.002, 23.242], [9.377, 10.148, 17.007], [3.784, 6.919, 19.71], [10.455, 9.008, 21.653], [5.204, 5.508, 21.658], [10.312, 6.06, 15.297], [0.002, 3.755, 23.608], [2.809, 3.754, 23.664], [0.066, 1.724, 17.394], [7.586, 9.171, 17.608], [4.718, 8.646, 19.552], [6.343, 3.69, 19.938], [6.619, 0.253, 22.142], [9.403, 10.402, 19.103], [9.216, 7.749, 19.695], [8.012, 5.496, 18.575], [2.81, 0.253, 23.664], [8.724, 6.144, 16.683], [10.455, 2.009, 21.651], [2.483, 9.004, 21.849], [6.486, 0.147, 20.021], [9.206, 5.504, 23.238], [6.618, 3.754, 22.142], [5.203, 2.009, 21.658], [0.03, 2.008, 19.32], [0.823, 9.026, 17.631], [2.809, 7.253, 23.663], [0.408, 9.064, 19.545], [2.482, 5.504, 21.851], [6.997, 7.069, 16.09], [4.365, 5.79, 15.858], [3.957, 0.007, 19.278], [5.971, 0.627, 13.177], [7.925, 2.211, 14.26], [7.816, 9.128, 19.593], [7.598, 6.685, 12.747], [9.524, 8.071, 13.872], [6.079, 8.714, 12.017], [6.853, 2.596, 12.502], [6.176, 1.173, 15.43], [5.287, 3.108, 14.072], [3.192, 8.144, 13.882], [3.17, 4.067, 15.334], [1.456, 8.856, 14.84], [1.327, 0.39, 13.964], [5.764, 9.601, 15.725], [8.508, 4.119, 16.372], [1.127, 4.883, 13.992]]}, "structure_after_r2SCAN": {"cell_angstrom": [10.5, 10.5, 29.0], "elements": "O O Si Si O O O O O Si O O O Si Si Si O O Si O Si O O Si O Si O Si O O O O O O O Si Si O Si O Si Si Si O O O Si Si O Si O O O O Si O O Si O O O O O O Si O O O O O Si O Hf O O O O Hf Hf Hf O O O O O Hf O Hf O Hf O O O O Hf Hf O O Hf O O O Hf Hf Hf O O O O Hf O O Hf O O Hf Hf O O O O O O O O Hf O Hf O O O O Hf O O O Hf Hf O Hf O O Hf O O Y O O O Mg O Y O Y Y O Mg O O Y O O Y", "tags": "0101110001010011111010110011101101100000001000010100000110111011010100112212122211112121211122221212111212221122211211221221111211121221222112121111111111111111111", "positions_angstrom": [[4.548, 9.423, 6.375], [9.86, 3.484, 9.431], [1.286, 8.733, 8.984], [0.35, 2.272, 9.896], [7.846, 0.148, 11.499], [3.802, 0.137, 10.295], [8.358, 1.677, 8.545], [8.595, 7.397, 7.839], [8.01, 4.345, 7.65], [4.065, 6.442, 10.343], [7.079, 8.586, 5.886], [0.245, 2.892, 14.211], [4.397, 6.359, 8.762], [4.321, 5.8, 7.266], [6.08, 8.506, 16.492], [2.981, 9.439, 11.06], [9.209, 9.026, 10.01], [4.829, 7.044, 13.713], [8.533, 5.743, 11.758], [0.946, 1.65, 8.527], [9.349, 7.534, 9.311], [2.76, 8.645, 8.297], [5.984, 1.425, 9.803], [6.8, 9.951, 12.61], [8.089, 6.135, 5.659], [7.242, 4.876, 6.306], [9.237, 8.165, 16.017], [4.349, 1.554, 9.8], [9.947, 6.012, 12.52], [6.336, 0.711, 5.403], [3.439, 7.879, 10.774], [3.024, 5.205, 10.653], [6.229, 2.314, 7.443], [7.906, 4.284, 11.707], [10.128, 1.115, 10.738], [0.662, 1.818, 6.917], [0.393, 9.435, 6.31], [3.767, 2.085, 8.377], [6.037, 2.273, 5.845], [2.039, 2.406, 6.341], [8.977, 3.139, 8.114], [6.831, 1.205, 8.443], [3.484, 3.021, 14.222], [0.237, 0.528, 6.011], [6.647, 10.227, 7.822], [4.456, 2.57, 5.704], [3.451, 2.866, 6.96], [9.386, 10.207, 11.149], [1.895, 8.942, 5.868], [2.883, 3.707, 11.233], [9.952, 2.892, 6.832], [6.951, 3.549, 5.334], [3.434, 4.455, 7.242], [9.718, 8.455, 5.716], [8.378, 7.651, 6.251], [4.177, 2.768, 10.888], [1.559, 2.942, 10.732], [3.227, 8.516, 6.723], [10.18, 9.674, 12.438], [2.992, 1.517, 14.393], [2.804, 9.662, 12.616], [3.613, 6.975, 6.395], [7.665, 9.352, 13.809], [5.384, 6.232, 11.249], [6.135, 9.835, 6.325], [8.653, 6.447, 10.269], [0.512, 7.299, 9.161], [2.262, 6.599, 14.659], [0.296, 9.447, 7.923], [5.799, 5.492, 6.7], [5.898, 7.184, 12.505], [1.512, 9.538, 10.339], [1.037, 0.309, 21.962], [4.872, 9.063, 21.482], [0.865, 7.165, 19.878], [-0.331, 0.313, 23.434], [2.366, 6.358, 17.19], [8.874, 2.059, 23.062], [1.036, 7.309, 21.96], [8.874, 9.057, 23.064], [5.465, 4.908, 17.352], [7.785, 1.363, 16.62], [0.898, 0.393, 19.893], [-0.266, 6.075, 17.748], [4.917, 7.312, 23.44], [0.888, 7.435, 16.165], [7.729, 0.309, 23.49], [2.014, 5.622, 18.992], [2.149, 2.059, 21.678], [9.356, 5.88, 19.501], [0.698, 4.001, 19.676], [9.815, 0.4, 15.117], [-0.33, 7.312, 23.435], [7.729, 3.81, 23.489], [3.621, 9.058, 23.066], [6.286, 7.309, 21.967], [6.088, 7.506, 19.848], [10.122, 5.565, 21.477], [9.236, 2.388, 15.398], [7.397, 2.059, 21.678], [4.853, 8.031, 17.492], [5.503, 2.096, 17.572], [5.166, 5.52, 19.228], [1.037, 3.809, 21.961], [4.82, 1.581, 19.331], [7.728, 7.308, 23.491], [4.917, 0.311, 23.439], [7.398, 5.56, 21.677], [3.504, 4.387, 19.199], [7.082, 3.446, 17.827], [7.4, 9.058, 21.678], [4.918, 3.811, 23.441], [3.621, 5.558, 23.067], [2.787, 3.775, 12.836], [8.57, 3.096, 19.099], [3.622, 2.058, 23.067], [9.068, 10.156, 16.838], [3.493, 6.988, 19.57], [10.122, 9.063, 21.478], [4.871, 5.564, 21.483], [10.109, 6.095, 15.174], [-0.331, 3.81, 23.433], [2.476, 3.81, 23.489], [-0.192, 1.844, 17.253], [7.242, 9.215, 17.406], [4.425, 8.706, 19.37], [6.062, 3.741, 19.772], [6.286, 0.308, 21.967], [9.08, 10.43, 18.907], [8.906, 7.778, 19.519], [7.703, 5.562, 18.396], [2.477, 0.309, 23.489], [8.452, 6.166, 16.52], [10.122, 2.064, 21.476], [2.15, 9.059, 21.674], [6.155, 0.185, 19.839], [8.873, 5.559, 23.063], [6.285, 3.81, 21.967], [4.87, 2.064, 21.483], [-0.258, 2.08, 19.165], [0.531, 9.061, 17.478], [2.476, 7.309, 23.488], [0.08, 9.107, 19.383], [2.149, 5.559, 21.676], [6.702, 7.076, 15.931], [4.147, 5.849, 15.776], [3.658, 0.051, 19.053], [5.818, 0.659, 12.987], [7.718, 2.219, 14.12], [7.495, 9.156, 19.407], [7.491, 6.716, 12.706], [9.373, 8.086, 13.774], [5.965, 8.712, 11.924], [6.63, 2.685, 12.42], [5.948, 1.154, 15.27], [5.1, 3.111, 14.055], [3.052, 8.186, 13.854], [2.958, 4.093, 15.296], [1.199, 8.859, 14.728], [1.138, 0.4, 13.901], [5.416, 9.571, 15.496], [8.236, 4.146, 16.216], [0.954, 4.918, 13.909]]}, "run_times": ["melt and quench of 2 cells with the learned potential PET-MAD, 64 runs (163 atoms): 2,088 to 6,359 s each on 4 vCPUs (AMD EPYC, Intel Xeon).", "r²SCAN relaxation, 127 runs (163 atoms): 118 to 863 s each on 16 vCPUs (AMD EPYC, Intel Xeon).", "HSE06 single point, 4 runs (163 atoms): 732 to 803 s each on 16 vCPUs (AMD EPYC, Intel Xeon)."]}